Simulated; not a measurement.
{"formula": "La8RhIr5", "space_group": "I-4", "property": "plasma frequency and Fermi velocity", "method": {"name": "r²SCAN", "program": "The DFT code and BoltzTraP2 26.3.1", "known_error": "In our tests on 28 metals, its plasma frequencies missed the measured ones by 13% in the median and were mostly too high, most of all in the magnets Fe and FeSn, at 1.7 and 2.6 times the measured."}, "notes": ["BoltzTraP2 interpolated the bands from 1760 irreducible k-points. The sums over the Fermi surface are at 300 K, without spin–orbit coupling. The plasma frequency is Drude's, unscreened. All electrons are taken to have one mean free path λ, which isn't calculated. Correlations that make electrons heavier are left out."], "values": {"plasma_frequency_eV": 2.4, "rms_fermi_velocity_1e5_m_per_s": 2.79, "resistivity_times_mean_free_path_1e-16_ohm_m2": 27.3, "lowest_plasma_frequency_eV": 2.29, "highest_plasma_frequency_eV": 2.46, "resistivity_times_mean_free_path_along_best_axis_1e-16_ohm_m2": 26.5, "resistivity_times_mean_free_path_along_worst_axis_1e-16_ohm_m2": 29.0}, "structure": {"cell": {"a": 8.99, "c": 8.991}, "sites": [["La", "8g", 0.0552, 0.3065, 0.9323], ["La", "8g", 0.0581, 0.1947, 0.321], ["Rh", "2a", 0, 0, 0], ["Ir", "2c", 0, 0.5, 0.25], ["Ir", "8g", 0.1267, 0.2498, 0.6272]], "relaxed_in": "r²SCAN", "starting_structure": "a calculated one from the Alexandria database"}, "ground_state": {"method": "r²SCAN", "program": "dft", "energy_above_hull_meV_per_atom": 3, "magnetic_order": "none"}, "notes_on_the_results": {"notes": ["The plasma frequency is 2.46 eV in the ab plane and 2.29 along c, with a root mean square of 2.40. On their own k-mesh, these sums have 0.74 states per eV and atom at the Fermi level.", "The resistivity times λ is 26.5 × 10⁻¹⁶ Ω m² in the ab plane and 29.0 along c, with a harmonic mean of 27.3."]}, "run_times": {"this_property": ["r²SCAN single point with band energies, 10 runs (14 atoms, 108 k-points): from 18 s (bands at 36 k-points) to 2.3 min (bands at 880 k-points) on 16 vCPUs (AMD EPYC), summing to 14 min.", "BoltzTraP2, band interpolation and Boltzmann transport, 5 runs (14 atoms, 6 bands): from 3 s (36 irreducible k-points) to 21 s (1,760 irreducible k-points) on 4 vCPUs (AMD EPYC), summing to 38 s.", "Together these used 3.7 vCPU-hours."]}}